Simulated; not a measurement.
{"formula": "YRuO4", "space_group": "P2_1/c", "property": "infrared spectrum", "method": {"name": "r²SCAN, from the harmonic vibrations at Γ and the Born charges, with those charges from Berry phases, and with the electronic permittivity in HSE06", "program": "dft", "known_error": "In our tests of r²SCAN on 200 measured infrared and Raman lines of 41 crystals, half of the frequencies were within 1.6% and nine in ten within 7%, soft ones worst, but no intensity was compared with a measurement; none of those tests was on a magnet."}, "notes": ["In our tests HSE06's electronic permittivity was 5% below the measured one in MnO, and 7 to 25% below PBEsol+U's in four oxides.", "By symmetry, the optical modes are 18Ag + 18Bg, seen in Raman spectra alone; and 17Au + 16Bu, seen in infrared spectra alone.", "Only a few kinds of bond are examined in naming a mode's motion, so it may also stretch others.", "The lines are at their harmonic, transverse frequencies. Stability away from Γ wasn't calculated. Intensities are areas, averaged over directions and for a mole of the formula as it's written. A relative one has the largest as 100, and is null where symmetry forbids the line. Brackets give the direction of the field that is absorbed. Only the main shares of the kinetic energy are given.", "The remaining notes are on the crystal's structure and ground state.", "r²SCAN can choose the wrong magnetic order, or give one to a crystal that really has none."], "caution": "The crystal's structure or ground state is in some doubt; see the notes after the results.", "values": {"infrared_active_lines": 33, "strongest_line_cm-1": 423, "its_intensity_km_per_mol": 1521, "total_intensity_km_per_mol": 10423, "highest_polar_longitudinal_frequency_cm-1": 779, "lines": [{"frequency_cm-1": 70, "symmetry": "Bg", "relative_intensity": null, "raman_active": true, "kinetic_energy": "Y 65%, O 20%, Ru 15%"}, {"frequency_cm-1": 93, "symmetry": "Au (∥ b)", "relative_intensity": 0, "raman_active": false, "kinetic_energy": "Y 71%, O 27%"}, {"frequency_cm-1": 112, "symmetry": "Bu (⊥ b)", "relative_intensity": 14, "raman_active": false, "kinetic_energy": "O 48%, Y 41%"}, {"frequency_cm-1": 113, "symmetry": "Ag", "relative_intensity": null, "raman_active": true, "kinetic_energy": "Y 47%, Ru 42%"}, {"frequency_cm-1": 115, "symmetry": "Bg", "relative_intensity": null, "raman_active": true, "kinetic_energy": "Ru 44%, O 31%, Y 26%"}, {"frequency_cm-1": 126, "symmetry": "Ag", "relative_intensity": null, "raman_active": true, "kinetic_energy": "Y 65%, O 21%"}, {"frequency_cm-1": 150, "symmetry": "Ag", "relative_intensity": null, "raman_active": true, "kinetic_energy": "Ru 39%, Y 39%, O 22%"}, {"frequency_cm-1": 155, "symmetry": "Bg", "relative_intensity": null, "raman_active": true, "kinetic_energy": "Y 52%, Ru 28%, O 20%"}, {"frequency_cm-1": 157, "symmetry": "Bu (⊥ b)", "relative_intensity": 10, "raman_active": false, "kinetic_energy": "Y 51%, Ru 36%"}, {"frequency_cm-1": 163, "symmetry": "Ag", "relative_intensity": null, "raman_active": true, "kinetic_energy": "Y 68%, Ru 23%"}, {"frequency_cm-1": 166, "symmetry": "Au (∥ b)", "relative_intensity": 11, "raman_active": false, "kinetic_energy": "O 59%, Y 30%"}, {"frequency_cm-1": 177, "symmetry": "Bu (⊥ b)", "relative_intensity": 5, "raman_active": false, "kinetic_energy": "Y 91%"}, {"frequency_cm-1": 181, "symmetry": "Au (∥ b)", "relative_intensity": 5, "raman_active": false, "kinetic_energy": "O 52%, Ru 25%, Y 23%"}, {"frequency_cm-1": 182, "symmetry": "Ag", "relative_intensity": null, "raman_active": true, "kinetic_energy": "Ru 50%, Y 37%"}, {"frequency_cm-1": 183, "symmetry": "Bg", "relative_intensity": null, "raman_active": true, "kinetic_energy": "O 58%, Y 30%"}, {"frequency_cm-1": 196, "symmetry": "Ag", "relative_intensity": null, "raman_active": true, "kinetic_energy": "Ru 50%, O 36%"}, {"frequency_cm-1": 196, "symmetry": "Bg", "relative_intensity": null, "raman_active": true, "kinetic_energy": "Y 54%, O 33%"}, {"frequency_cm-1": 220, "symmetry": "Bu (⊥ b)", "relative_intensity": 9, "raman_active": false, "kinetic_energy": "Ru 48%, O 43%"}, {"frequency_cm-1": 225, "symmetry": "Au (∥ b)", "relative_intensity": 0, "raman_active": false, "kinetic_energy": "Y 78%"}, {"frequency_cm-1": 240, "symmetry": "Bu (⊥ b)", "relative_intensity": 3, "raman_active": false, "kinetic_energy": "O 72%, Ru 19%"}, {"frequency_cm-1": 243, "symmetry": "Au (∥ b)", "relative_intensity": 0, "raman_active": false, "kinetic_energy": "Ru 55%, O 25%, Y 20%"}, {"frequency_cm-1": 245, "symmetry": "Ag", "relative_intensity": null, "raman_active": true, "kinetic_energy": "O 86%"}, {"frequency_cm-1": 251, "symmetry": "Bg", "relative_intensity": null, "raman_active": true, "kinetic_energy": "Ru 52%, O 38%"}, {"frequency_cm-1": 260, "symmetry": "Au (∥ b)", "relative_intensity": 0, "raman_active": false, "kinetic_energy": "O 82%"}, {"frequency_cm-1": 277, "symmetry": "Bu (⊥ b)", "relative_intensity": 77, "raman_active": false, "kinetic_energy": "O 75%, Ru 17%"}, {"frequency_cm-1": 283, "symmetry": "Au (∥ b)", "relative_intensity": 51, "raman_active": false, "kinetic_energy": "O 75%, Ru 16%"}, {"frequency_cm-1": 285, "symmetry": "Ag", "relative_intensity": null, "raman_active": true, "kinetic_energy": "O 74%, Ru 22%"}, {"frequency_cm-1": 296, "symmetry": "Bg", "relative_intensity": null, "raman_active": true, "kinetic_energy": "O 57%, Ru 24%, Y 19%"}, {"frequency_cm-1": 309, "symmetry": "Bg", "relative_intensity": null, "raman_active": true, "kinetic_energy": "O 40%, Ru 31%, Y 29%"}, {"frequency_cm-1": 312, "symmetry": "Bu (⊥ b)", "relative_intensity": 11, "raman_active": false, "kinetic_energy": "O 74%, Ru 21%"}, {"frequency_cm-1": 315, "symmetry": "Au (∥ b)", "relative_intensity": 0, "raman_active": false, "kinetic_energy": "O 94%"}, {"frequency_cm-1": 320, "symmetry": "Bu (⊥ b)", "relative_intensity": 12, "raman_active": false, "kinetic_energy": "O 75%, Ru 21%"}, {"frequency_cm-1": 325, "symmetry": "Ag", "relative_intensity": null, "raman_active": true, "kinetic_energy": "O 96%"}, {"frequency_cm-1": 337, "symmetry": "Au (∥ b)", "relative_intensity": 8, "raman_active": false, "kinetic_energy": "Ru 70%, O 19%"}, {"frequency_cm-1": 346, "symmetry": "Bg", "relative_intensity": null, "raman_active": true, "kinetic_energy": "O 97%"}, {"frequency_cm-1": 347, "symmetry": "Bu (⊥ b)", "relative_intensity": 39, "raman_active": false, "kinetic_energy": "O 88%"}, {"frequency_cm-1": 356, "symmetry": "Ag", "relative_intensity": null, "raman_active": true, "kinetic_energy": "O 97%"}, {"frequency_cm-1": 361, "symmetry": "Au (∥ b)", "relative_intensity": 30, "raman_active": false, "kinetic_energy": "O 60%, Ru 32%"}, {"frequency_cm-1": 370, "symmetry": "Ag", "relative_intensity": null, "raman_active": true, "kinetic_energy": "O 89%"}, {"frequency_cm-1": 381, "symmetry": "Bg", "relative_intensity": null, "raman_active": true, "kinetic_energy": "O 80%, Ru 16%"}, {"frequency_cm-1": 398, "symmetry": "Ag", "relative_intensity": null, "raman_active": true, "kinetic_energy": "O 76%, Ru 21%"}, {"frequency_cm-1": 404, "symmetry": "Bu (⊥ b)", "relative_intensity": 18, "raman_active": false, "kinetic_energy": "O 96%"}, {"frequency_cm-1": 415, "symmetry": "Au (∥ b)", "relative_intensity": 52, "raman_active": false, "kinetic_energy": "O 95%"}, {"frequency_cm-1": 418, "symmetry": "Bg", "relative_intensity": null, "raman_active": true, "kinetic_energy": "O 74%, Ru 25%"}, {"frequency_cm-1": 423, "symmetry": "Bu (⊥ b)", "relative_intensity": 100, "raman_active": false, "kinetic_energy": "O 81%, Ru 17%"}, {"frequency_cm-1": 427, "symmetry": "Bg", "relative_intensity": null, "raman_active": true, "kinetic_energy": "O 94%"}, {"frequency_cm-1": 433, "symmetry": "Au (∥ b)", "relative_intensity": 14, "raman_active": false, "kinetic_energy": "O 95%"}, {"frequency_cm-1": 443, "symmetry": "Ag", "relative_intensity": null, "raman_active": true, "kinetic_energy": "O 90%", "motion": "stretches Ru–O"}, {"frequency_cm-1": 461, "symmetry": "Bg", "relative_intensity": null, "raman_active": true, "kinetic_energy": "O 87%"}, {"frequency_cm-1": 466, "symmetry": "Ag", "relative_intensity": null, "raman_active": true, "kinetic_energy": "O 95%"}, {"frequency_cm-1": 481, "symmetry": "Au (∥ b)", "relative_intensity": 10, "raman_active": false, "kinetic_energy": "O 96%"}, {"frequency_cm-1": 491, "symmetry": "Bu (⊥ b)", "relative_intensity": 54, "raman_active": false, "kinetic_energy": "O 96%"}, {"frequency_cm-1": 498, "symmetry": "Bg", "relative_intensity": null, "raman_active": true, "kinetic_energy": "O 88%", "motion": "stretches Ru–O"}, {"frequency_cm-1": 504, "symmetry": "Bu (⊥ b)", "relative_intensity": 21, "raman_active": false, "kinetic_energy": "O 91%", "motion": "stretches Ru–O"}, {"frequency_cm-1": 535, "symmetry": "Ag", "relative_intensity": null, "raman_active": true, "kinetic_energy": "O 97%", "motion": "stretches Ru–O"}, {"frequency_cm-1": 557, "symmetry": "Bg", "relative_intensity": null, "raman_active": true, "kinetic_energy": "O 93%"}, {"frequency_cm-1": 565, "symmetry": "Au (∥ b)", "relative_intensity": 0, "raman_active": false, "kinetic_energy": "O 97%", "motion": "stretches Ru–O"}, {"frequency_cm-1": 575, "symmetry": "Ag", "relative_intensity": null, "raman_active": true, "kinetic_energy": "O 98%", "motion": "stretches Ru–O"}, {"frequency_cm-1": 577, "symmetry": "Bu (⊥ b)", "relative_intensity": 70, "raman_active": false, "kinetic_energy": "O 98%", "motion": "stretches Ru–O"}, {"frequency_cm-1": 595, "symmetry": "Au (∥ b)", "relative_intensity": 39, "raman_active": false, "kinetic_energy": "O 98%", "motion": "stretches Ru–O"}, {"frequency_cm-1": 607, "symmetry": "Ag", "relative_intensity": null, "raman_active": true, "kinetic_energy": "O 98%", "motion": "stretches Ru–O"}, {"frequency_cm-1": 623, "symmetry": "Bg", "relative_intensity": null, "raman_active": true, "kinetic_energy": "O 97%", "motion": "stretches Ru–O"}, {"frequency_cm-1": 636, "symmetry": "Au (∥ b)", "relative_intensity": 2, "raman_active": false, "kinetic_energy": "O 95%", "motion": "stretches Ru–O"}, {"frequency_cm-1": 652, "symmetry": "Bg", "relative_intensity": null, "raman_active": true, "kinetic_energy": "O 96%", "motion": "stretches Ru–O"}, {"frequency_cm-1": 668, "symmetry": "Bu (⊥ b)", "relative_intensity": 14, "raman_active": false, "kinetic_energy": "O 95%", "motion": "stretches Ru–O"}, {"frequency_cm-1": 707, "symmetry": "Bu (⊥ b)", "relative_intensity": 2, "raman_active": false, "kinetic_energy": "O 99%", "motion": "stretches Ru–O"}, {"frequency_cm-1": 728, "symmetry": "Ag", "relative_intensity": null, "raman_active": true, "kinetic_energy": "O 92%", "motion": "stretches Ru–O"}, {"frequency_cm-1": 755, "symmetry": "Bg", "relative_intensity": null, "raman_active": true, "kinetic_energy": "O 99%", "motion": "stretches Ru–O"}, {"frequency_cm-1": 759, "symmetry": "Au (∥ b)", "relative_intensity": 4, "raman_active": false, "kinetic_energy": "O 99%", "motion": "stretches Ru–O"}]}, "structure": {"cell": {"a": 7.444, "b": 5.297, "c": 7.377, "beta": 99.27}, "sites": [["Y", "4e", 0.1546, 0.218, 0.3945], ["Ru", "4e", 0.3365, 0.7286, 0.1975], ["O", "4e", 0.1113, 0.5184, 0.1746], ["O", "4e", 0.1833, 0.0046, 0.1221], ["O", "4e", 0.3309, 0.6351, 0.9436], ["O", "4e", 0.4373, 0.0997, 0.8017]], "relaxed_in": "r²SCAN", "starting_structure": "a calculated one from the Alexandria database"}, "ground_state": {"method": "r²SCAN", "program": "dft", "energy_above_hull_meV_per_atom": 0, "magnetic_order": "antiferromagnetic"}, "notes_on_the_results": {"notes": ["The Born charges, as means over directions and each element's atoms, are 4.40 for Y, 7.13 for Ru and −2.88 for O. A line's dipole needn't follow from the mean Born charges, since their principal values run from 5.50 to 8.95 for Ru and from −6.45 to −0.69 for O.", "The remaining notes are on the crystal's structure and ground state.", "Without a U, the gap in r²SCAN of a compound with moments on an open d shell can be several times too narrow.", "The ground state leaves out spin–orbit coupling, which is strong on Ru, and can change or remove the moments, and with them the order and any gap."]}, "run_times": {"this_property": ["r²SCAN finite-difference Γ-point phonons with their ground state (48 atoms, 64 k-points, spin-polarised): 30 min on 16 vCPUs (AMD EPYC).", "r²SCAN single point with Berry-phase polarisation, 37 runs (48 atoms, 105 k-points, spin-polarised): 33 s to 2.8 min each on 16 vCPUs (AMD EPYC), summing to 82 min.", "HSE06 single point (48 atoms, 18 k-points, spin-polarised): 96 s on 16 vCPUs (AMD EPYC).", "HSE06 DFPT permittivity and Born charges with their ground state (48 atoms, 18 k-points, further k-points of its own for the field's response, spin-polarised): 23 min on 32 vCPUs (AMD EPYC).", "Together these used 43 vCPU-hours."]}}